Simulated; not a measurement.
{"formula": "CaCu2S2", "space_group": "Pnma", "property": "spin–orbit splittings at the band edges", "method": {"name": "r²SCAN with spin–orbit coupling", "program": "dft", "known_error": "In our tests on 11 semiconductors with no atom heavier than tellurium, r²SCAN's split-off energies were typically 5% under the measured ones (in Carrier and Wei, arXiv:cond-mat/0403409), while its gaps are usually too narrow, and its spin splittings have had only one test against measurement (Sakano et al., arXiv:1205.3005)."}, "notes": ["The bands, and so the gap, were made self-consistent with spin–orbit coupling, with no atom moved.", "The crystal has an inversion, which with time reversal keeps every level twofold, so no band's spins are split.", "The remaining notes are on the crystal's structure and ground state.", "r²SCAN puts Cu's and Ag's filled d levels too high, so such a compound's gap is typically 0.6 to 1.1 eV too narrow, and can close."], "caution": "The crystal's structure or ground state is in some doubt; see the notes after the results.", "structure": {"cell": {"a": 9.216, "b": 3.796, "c": 9.694}, "sites": [["Ca", "4c", 0.2432, 0.25, 0.1889], ["Cu", "4c", 0.4302, 0.25, 0.4482], ["Cu", "4c", 0.4441, 0.25, 0.9131], ["S", "4c", 0.0166, 0.25, 0.8149], ["S", "4c", 0.1812, 0.25, 0.4772]], "relaxed_in": "r²SCAN", "starting_structure": "a guess, made by putting other elements into another crystal's structure, and relaxing or resizing it with learned potentials"}, "values": {"r²SCAN_gap_without_the_coupling_eV": 1.21, "r²SCAN_gap_with_the_coupling_eV": 1.2, "valence_top_at": "Γ", "conduction_bottom_at": "Γ", "valence_spin_splitting_meV": 0, "valence_spin_splitting_coefficient_α_eV_Å": 0, "conduction_spin_splitting_meV": 0, "conduction_spin_splitting_coefficient_α_eV_Å": 0}, "ground_state": {"method": "r²SCAN", "program": "dft", "energy_above_hull_meV_per_atom": 56, "magnetic_order": "none"}, "notes_on_the_results": {"notes": ["Without the coupling, neither edge is a threefold level that lies clear of the other bands, so no split-off energy is given.", "The remaining notes are on the crystal's structure and ground state.", "Another structure of this formula, a measured one (COD 4001658) in space group P-3m1, lies 39 meV per atom below the crystal."]}, "run_times": {"this_property": ["r²SCAN+SOC single point with band energies (20 atoms, 36 k-points, with a search for the band edges over many further k-points): 19 s on 16 vCPUs (AMD EPYC)."]}}